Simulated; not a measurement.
{"formula": "PdGa", "space_group": "P2_13", "property": "relaxed structure and ground state", "method": {"name": "PBEsol", "program": "dft", "in_general": "The crystal is relaxed with density functional theory in a plane-wave PAW code, using PBEsol, a GGA functional, with spin. DFT starts from a learned potential's guess (PET-MAD or PET-OMat) where that lies near the starting structure, and from the starting structure too where the guess goes far. A few collinear magnetic orders are tried wherever a moment survives, and the relaxation keeps the starting symmetry unless such an order lowers it. All this is at 0 K, for perfectly ordered crystals, without zero-point energy, spin–orbit coupling, a Hubbard U or long-range dispersion forces."}, "values": {"volume_Å3_per_atom": 14.53, "density_g_per_cm3": 10.07, "formation_energy_eV_per_atom": -0.7, "band_gap_eV": 0.0, "magnetic_order": "none"}, "structure": {"cell": {"a": 4.88}, "sites": [["Pd", "4a", 0.3575, 0.3575, 0.3575], ["Ga", "4a", 0.6569, 0.6569, 0.6569]], "relaxed_in": "PBEsol", "starting_structure": "a measured one from the Crystallography Open Database", "before_relaxation": {"space_group": "P2_13", "cell": {"a": 4.897}, "sites": [["Pd", "4a", 0.3576, 0.3576, 0.3576], ["Ga", "4a", 0.657, 0.657, 0.657]]}}, "measured": ["Measured at 295 K: a = 4.897 Å (Armbrüster et al., Zeitschrift für Kristallographie - New Crystal Structures 225, 617, 2010; COD 8103055). The relaxed volume is 1.0% smaller. In the measured cell, the relaxed fractional coordinates put every atom within 0.01 Å of its measured place."], "notes_on_the_results": {"notes": ["Relaxed PdGa: space group P2_13, 8 atoms in the primitive cell, 14.53 Å³ per atom, 10.07 g/cm³", "Neighbours: Pd has 7 Ga (1 at 2.53, 3 at 2.56 and 3 at 2.70 Å) and 6 Pd at 3.00 Å. Ga has 7 Pd (1 at 2.53, 3 at 2.56 and 3 at 2.70 Å) and 6 Ga at 3.02 Å.", "Formation energy: −0.700 eV per atom, from fcc Pd (space group Fm-3m) and α-Ga (space group Cmce).", "Magnetism: no moments. No lower state came from starting with parallel spins.", "Band gap (PBEsol): none, so it is a metal. Its electrons could fill whole bands, but these overlap the next by at least 1.48 eV. The density of states at the Fermi level, averaged over about 0.1 eV, is 0.27 per eV per atom."]}, "run_times": {"this_calculation": ["PBEsol single point, 5 runs (8 atoms): from 5 s (5×5×5 k-mesh, spin-polarised) to 11 s (250 k-points, spin-polarised, light settings) on 4 vCPUs (AMD EPYC), summing to 31 s.", "PBEsol relaxation (8 atoms, 432 k-points, 6 steps): 33 s on 4 vCPUs (AMD EPYC).", "PBEsol single point with band energies (8 atoms, 432 k-points, bands at 121 k-points): 14 s on 4 vCPUs (AMD EPYC).", "Together these used 5.2 vCPU-minutes."]}}